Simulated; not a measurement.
{"formula": "Sr2Au4GeSi3", "space_group": "P-4m2", "property": "Bader charges", "method": {"name": "r²SCAN, with Bader's analysis of the density", "program": "our DFT code", "known_error": "In our tests on over 100 crystals, our DFT code's and VASP's mean charges of an element differed by 0.01 e in the median, and by about 0.3 e at most, in perchlorates, where our DFT code's match a calculation with all the electrons."}, "notes": ["Sites are numbered by element in the order of the structure's list, and are given only where an element's atoms differ by 0.05 e or more.", "A Bader charge is not an oxidation state: in a salt it's usually smaller, and in an alloy it also counts how the atoms share the space.", "Our own script averages the atoms' charges, and gives any maximum of the density on a bond between two like atoms of a non-metal or metalloid to those atoms.", "Electrons between the atoms, as in an electride, count as an atom's unless the density has a maximum there.", "The values leave out spin–orbit coupling."], "structure": {"cell": {"a": 4.422, "c": 10.414}, "sites": [["Sr", "2g", 0, 0.5, 0.2481], ["Au", "1a", 0, 0, 0], ["Au", "1b", 0.5, 0.5, 0], ["Au", "2g", 0, 0.5, 0.6337], ["Ge", "1c", 0.5, 0.5, 0.5], ["Si", "1d", 0, 0, 0.5], ["Si", "2g", 0, 0.5, 0.8713]], "relaxed_in": "r²SCAN", "starting_structure": "a calculated one from the Alexandria database"}, "values": {"mean_charges_e": {"Sr": 1.43, "Au": -1.01, "Ge": 0.17, "Si": 0.33}, "charges_of_unlike_sites_e": {"Au1": -0.86, "Au2": -0.87, "Au3": -1.15, "Si1": 0.25, "Si2": 0.38}, "mean_basin_volumes_Å3": {"Sr": 18.0, "Au": 24.8, "Ge": 18.2, "Si": 16.8}}, "ground_state": {"method": "r²SCAN", "program": "our DFT code", "energy_above_hull_meV_per_atom": 36, "magnetic_order": "none"}, "run_times": {"this_property": ["Our DFT code, r²SCAN single point with Bader charges (10 atoms, 432 k-points): 30 s on 4 vCPUs (AMD EPYC)."]}}